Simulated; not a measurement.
{"formula": "ZrRu6Al5", "space_group": "Immm", "property": "optical response and colour of a metal", "method": {"name": "r²SCAN", "program": "dft", "known_error": "In our tests on 21 metals, its reflectance near 633 nm missed the measured one by 4 percentage points in the median, but by 19 to 28 in copper, TiN and AuAl₂, and in an earlier test by 38 in VN."}, "notes": ["The spectrum is that of independent particles, without local fields or spin–orbit coupling. The free electrons' damping isn't calculated, but taken as 0.1 eV. The transitions between bands are smeared by 0.1 eV, and their lifetimes, which would smooth peaks and dips, are left out.", "A reflectance is a flat surface's at normal incidence, and the colour is that of its mirror reflection in daylight. They and ε are means over polarisations. The film is free-standing and has that mean ε, and the sunlight is AM1.5G. The sphere is far smaller than the wavelength, and a value for a range is a mean over photon energy. The dip is the lowest clear local minimum from 390 to 750 nm, and its place is only rough.", "The lowest plasmon is taken as the first energy at which ε₁ rises through zero with an ε₂ under 2, or under 5 if that zero is sharp. The strongest peak of energy loss can lie far higher. Over 8 eV ε₁ often grazes zero, so the plasmon can be many eV wide, and another zero could have counted. Its energy hasn't been tested against measurement."], "structure": {"cell": {"a": 4.296, "b": 6.075, "c": 12.846}, "sites": [["Zr", "2a", 0, 0, 0], ["Ru", "4h", 0, 0.2362, 0.5], ["Ru", "8l", 0, 0.2569, 0.171], ["Al", "2d", 0.5, 0, 0.5], ["Al", "4i", 0, 0, 0.3311], ["Al", "4j", 0.5, 0, 0.165]], "relaxed_in": "r²SCAN", "starting_structure": "a calculated one from the Alexandria database"}, "values": {"unscreened_plasma_energy_of_free_electrons_eV": 4.4, "least_unscreened_plasma_energy_over_polarisations_eV": 3.86, "polarisation_of_plasmon_and_onset": "along a", "lowest_plasmon_eV": 22.19, "interband_onset_eV": null, "reflectance_percent": {"450 nm": 39, "550 nm": 35, "633 nm": 39, "650 nm": 41}, "permittivity_at_633_nm": {"ε1": 0.23, "ε2": 8.7}, "dip_in_reflectance": {"wavelength_nm": 570, "reflectance_percent": 35}, "interband_ε2": {"0.5 eV": 90, "0.75 eV": 47, "1 eV": 29, "1.25 eV": 16, "1.5 eV": 11, "2 eV": 8.3, "3 eV": 12, "5 eV": 9.2}, "colour_CIELAB": {"L*": 67, "a*": 2, "b*": -3, "C*": 4}, "sunlight_absorbed_by_an_opaque_piece_percent": 42, "daylight_through_a_10_nm_film_percent": 42, "width_of_hyperbolic_range_eV": 0.0, "absorption_of_a_small_sphere_in_water_um2_per_um3": {"400 to 700 nm": 17, "700 to 1350 nm": 8.0}, "mean_interband_ε2_from_800_to_2500_nm": 33}, "ground_state": {"method": "r²SCAN", "program": "dft", "energy_above_hull_meV_per_atom": 4, "magnetic_order": "none"}, "notes_on_the_results": {"notes": ["The free electrons' plasma energy is 4.40 eV (4.8 along a, 4.5 along b and 3.9 along c). The plasmon is given for light polarised along a, where the crystal conducts best. That polarisation's ε₁ first rises through zero at 1.96 eV, but with an ε₂ of 8.1 that is too damped to count as a plasmon. The lowest zero that is sharp, or has little loss, is the plasmon at 22.19 eV.", "Up to 8 eV, the mean ε₂ of the transitions between bands has a local peak of 17 at 3.8 eV. For light polarised along a, the ε₂ of the transitions between bands is already over 1 at 0.3 eV, the lowest energy that is looked at, so no onset is given. A clear window, in which it stays under 1 just above the plasmon, is looked for only where the plasmon lies under 5 eV.", "At 633 nm, by axis, ε is −0.09 + 8.2i along a, 1.3 + 7.5i along b and −0.56 + 10i along c. Depending on the polarisation, it reflects 39% along a, 34% along b and 44% along c, a contrast of 10 points.", "Between 0.5 and 5 eV, a small sphere of it in water absorbs with its most prominent peak at 1.80 eV, where its cross-section for each volume is 22 μm² per μm³ and ε is −1.7 + 7.5i for the polarisation that absorbs most. By 5 eV that cross-section has risen further, to 55. The sphere's plasmon needs ε₁ near −3.5 and a small ε₂.", "From 6.80 eV to 7.47 eV, ε₁ is negative for one polarisation and positive for another, and that is the widest of several such stretches. But to count as hyperbolic it has to be larger in size than ε₂ in both, and no such range is 0.05 eV wide. Within that stretch it comes nearest at 7.16 eV, where ε is 0.63 + 6.7i along a, −0.86 + 7.5i along b and −0.30 + 8.3i along c."]}, "run_times": {"this_property": ["r²SCAN single point with independent-particle optics (12 atoms, 360 k-points, 180-point k-mesh for the optics, 152 bands, k·p interpolation between the k-points): 1.9 min on 4 vCPUs (AMD EPYC)."]}}